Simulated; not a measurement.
{"formula": "LuB2C", "space_group": "Pbam", "property": "relaxed structure and formation energy", "method": {"name": "r²SCAN", "program": "dft", "known_error": "On alloys and other crystals with few anions or none in our tests, it missed measured formation enthalpies by 0.05 eV per atom and volumes by 1.5% on average. Its competing phases and elements may have used any of our builds. Put on one zero, their energies agreed within 0.13 meV per atom in nine of ten, but about one magnetic run in fifty ended in another state."}, "notes": ["A learned potential took the relaxation's first steps, and DFT finished it. No distortion of lower symmetry was looked for, except any that an order of spins or orbitals brings, so the crystal may be unstable against one.", "The hull is built from a list of measured and predicted phases of these elements, in the same method. Most of those were relaxed by a learned potential and then loosely by DFT, which in a few left the potential's cell as it was.", "The states at the Fermi level are averaged over about 0.1 eV.", "A label such as B1 counts that element's sites, in the structure's order.", "The formation energy is relative to hcp Lu (ferromagnetic in r²SCAN, unlike the real metal; the moments lower that metal by about 25 meV per Lu atom), α-rhombohedral B and graphite."], "structure": {"cell": {"a": 6.664, "b": 6.769, "c": 3.576}, "sites": [["Lu", "4g", 0.1889, 0.193, 0], ["B", "4h", 0.0963, 0.9071, 0.5], ["B", "4h", 0.1531, 0.4674, 0.5], ["C", "4h", 0.041, 0.6782, 0.5]], "relaxed_in": "r²SCAN", "before_relaxation": {"source": "a calculated one from the Materials Project", "space_group": "Pbam", "cell": {"a": 6.655, "b": 6.773, "c": 3.577}, "sites": [["Lu", "4g", 0.189, 0.1936, 0], ["B", "4h", 0.0965, 0.9073, 0.5], ["B", "4h", 0.1531, 0.4676, 0.5], ["C", "4h", 0.0412, 0.6784, 0.5]]}}, "values": {"formation_energy_eV_per_atom": -0.625, "energy_above_hull_meV_per_atom": 0, "cohesive_energy_eV_per_atom": 6.71, "band_gap_eV": 0.0, "states_at_fermi_level_per_eV_per_atom": 0.18, "unenhanced_sommerfeld_coefficient_mJ_per_K2_per_mol_of_atoms": 0.43, "density_g_per_cm3": 8.59, "volume_Å3_per_atom": 10.08, "magnetic_order": "none", "dimensions_of_bonding": 3, "is_polar": false, "nearest_neighbours_Å": {"B–C": 1.59, "Lu–C": 2.51}, "neighbours": {"Lu": "4 C (2 at 2.51 and 2 at 2.54 Å), 10 B at 2.58 to 2.71 Å and 7 Lu at 3.42 to 3.63 Å", "B1": "1 C at 1.59 Å, 2 B at 1.72 and 1.80 Å and 6 Lu (2 at 2.70 and 4 at 2.71 Å)", "B2": "2 C at 1.61 and 1.63 Å, 2 B at 1.72 and 2.09 Å and 4 Lu (2 at 2.58 and 2 at 2.59 Å)", "C": "3 B (1 at 1.59, 1 at 1.61 and 1 at 1.63 Å) and 4 Lu (2 at 2.51 and 2 at 2.54 Å)"}, "lowest_mixture_of_other_formulas": [{"formula": "Lu2B4C", "space_group": "Immm", "share_of_atoms": 0.583, "formation_energy_eV_per_atom": -0.681, "structure_is_by_analogy": true}, {"formula": "LuB2C2", "space_group": "Pbam", "share_of_atoms": 0.417, "formation_energy_eV_per_atom": -0.511, "structure_is_by_analogy": true}], "energy_above_that_mixture_meV_per_atom": -15}, "notes_on_the_results": {"notes": ["Through its 4 C, Lu shares edges with 4 Lu, and corners with 4 Lu (Lu–C–Lu 157°). That count leaves out B.", "The LuB₂C₂ in the mixture lies 30 meV per atom below a measured form, which is in space group P4/mbm (COD 1526172).", "Another structure of this formula, one from the Materials Project in space group P4_2/mbc, lies 1 meV per atom above the crystal, which counts as a tie, and has nearly the same volume.", "The relaxed crystal is itself among the listed phases, one from the Materials Project, and the Materials Project or the COD lists a sample in its space group.", "No moments survive from a start with parallel spins.", "Its electrons could fill whole bands, but these overlap the next by at least 1.47 eV."]}, "run_times": {"relaxation_and_ground_state": ["r²SCAN single point, 4 runs (16 atoms): from 13 s (192 k-points, light settings) to 47 s (60 k-points, spin-polarised) on 4 vCPUs, summing to 2.3 min.", "r²SCAN relaxation (16 atoms, 224 k-points, 6 steps): 18 s on 4 vCPUs (AMD EPYC 9R45).", "r²SCAN relaxation (16 atoms, 576 k-points, 4 steps): 12 s on 16 vCPUs (AMD EPYC).", "r²SCAN single point with band energies (16 atoms, 270 k-points, bands at 254 k-points): 22 s on 4 vCPUs (AMD EPYC 9R45).", "Together these used 15 vCPU-minutes."]}}